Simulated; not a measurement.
{"formula": "Ba4SbTe2I", "space_group": "P2/m", "property": "band gap", "method": {"name": "HSE06, without phonons or spin–orbit coupling, but for the values that name the coupling", "program": "dft", "known_error": "In our tests on 27 semiconductors to which it gave under 1 eV, HSE06 missed the measured gap by 0.2 eV on average."}, "notes": ["The change that spin–orbit coupling makes to the gap is from HSE06 made self-consistent with it.", "In our tests on 16 gaps under 4 eV, HSE06 with the coupling was 0.2 eV narrower than measured on average, and it can be 1 eV narrower in an ionic crystal."], "values": {"band_gap_eV": 0.87, "gap_type": "direct", "valence_top_at": "Γ", "conduction_bottom_at": "Γ", "least_direct_gap_eV": 0.87, "band_gap_with_spin_orbit_eV": 0.72, "least_direct_gap_with_spin_orbit_eV": 0.72}, "structure": {"cell": {"a": 8.615, "b": 5, "c": 8.605, "beta": 109.04}, "sites": [["Ba", "2m", 0.2585, 0, 0.768], ["Ba", "2n", 0.2475, 0.5, 0.2381], ["Sb", "1a", 0, 0, 0], ["Te", "1e", 0.5, 0.5, 0], ["Te", "1g", 0.5, 0, 0.5], ["I", "1f", 0, 0.5, 0.5]], "relaxed_in": "r²SCAN+rVV10", "starting_structure": "a calculated one from the Alexandria database"}, "ground_state": {"method": "r²SCAN+rVV10", "program": "dft", "energy_above_hull_meV_per_atom": 23, "band_gap_eV": 0.53, "band_gap_with_spin_orbit_eV": 0.41, "magnetic_order": "none"}, "notes_on_the_results": {"notes": ["The coupling changes the ground state's gap by at most a third, and on average narrows its direct gaps by under a third of the least one, so the bands are taken not to be inverted by it."]}, "run_times": {"this_property": ["HSE06 single point with band energies, 3 runs (8 atoms): from 18 s (30 k-points, bands at 5 k-points) to 39 s (12 k-points, bands at 5 k-points) on 16 vCPUs (Intel Xeon), summing to 89 s.", "HSE06+SOC single point (8 atoms, 30 k-points): 1.8 min on 16 vCPUs (Intel Xeon).", "Together these used 53 vCPU-minutes."]}}